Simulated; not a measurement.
{"formula": "AgGa3(BO3)4", "space_group": "R32", "property": "band gap", "method": {"name": "HSE06, without phonons or spin–orbit coupling", "program": "dft", "known_error": "We have no test on such magnets, and in our tests on 44 magnetic insulators of 3d metals HSE06 missed the measured gap by 0.7 eV on average."}, "notes": ["The least direct gap is taken within one spin.", "HSE06's band edges were sought on its k-mesh, at points where the ground state's bands lie at or near their edges, and where its own levels pointed to a narrower gap. So a place that symmetry doesn't fix is usually taken from those bands, and is only rough.", "Coordinates of k are in the reciprocal axes of the conventional cell.", "The remaining notes are on the crystal's structure and ground state.", "Without a U, r²SCAN can turn an insulating oxide or halide with moments into a metal.", "r²SCAN can give a metal moments that are too large, or that the real one lacks, and can choose the wrong order."], "structure": {"cell": {"a": 9.453, "c": 7.402}, "sites": [["Ag", "3a", 0, 0, 0], ["Ga", "9d", 0.5539, 0, 0], ["B", "3b", 0, 0, 0.5], ["B", "9e", 0.4479, 0, 0.5], ["O", "9e", 0.592, 0, 0.5], ["O", "9e", 0.8547, 0, 0.5], ["O", "18f", 0.0293, 0.2175, 0.182]], "relaxed_in": "r²SCAN", "starting_structure": "a calculated one from the Alexandria database"}, "values": {"band_gap_eV": 0.16, "gap_type": "indirect", "valence_top_at": "zone-boundary point k = (0.5, 0.5, 0)", "conduction_bottom_at": "near k = (0, 1, 0.07)", "least_direct_gap_eV": 0.22, "least_direct_gap_at": "zone-boundary point k = (0.5, 0.5, 0)", "sizes_of_the_largest_moments_within_atomic_spheres_μB": {"Ag": 0.59, "O": 0.16}}, "ground_state": {"method": "r²SCAN", "program": "dft", "energy_above_hull_meV_per_atom": 86, "band_gap_eV": 0.0, "magnetic_order": "ferromagnetic"}, "notes_on_the_results": {"notes": ["Both edges belong to the minority spin."]}, "run_times": {"this_property": ["HSE06 single point with band energies, 3 runs (20 atoms, 100 k-points, spin-polarised): from 2.5 min (bands at 13 k-points) to 4.0 min (bands at 6 k-points) on 16 vCPUs, summing to 9.2 min.", "PBEsol+U single point, 4 runs (20 atoms, 3×3×3 k-mesh, spin-polarised): 9 to 28 s each on 4 vCPUs (AMD EPYC), summing to 68 s.", "PBEsol+U search for the lowest filling of the orbitals (20 atoms, 3×3×3 k-mesh, spin-polarised, light settings): 8 s on 4 vCPUs (AMD EPYC).", "Together these used 2.5 vCPU-hours."]}}